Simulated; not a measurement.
{"material": "amorphous SiO₂/largely crystalline HfO₂ with an oxide layer of 75% Sc and 25% In", "family": "dipole layers between amorphous silica and largely crystalline hafnia", "design": {"dopant": "Sc", "codopant": "In", "share": 25}, "added_cations_1e14_per_cm2": {"In": 1.81, "Sc": 5.44}, "method": "Learned potentials made this structure. NEP89 quenched the two films, and PET-MAD relaxed them, and then, with every mass set to 25 u, melted the middle of the stack at 5000 K, held it at 3200 K for 4.5 ps, cooled it to 1400 K in 9 ps and then to 100 K, and relaxed it. r²SCAN at 500 eV (PAW, Γ point, dipole correction) then relaxed it for up to 12 steps, towards 0.12 eV/Å. Atoms tagged 0 stayed where the potentials put them, and those tagged 2 moved as one body. The undoped stacks' and crystalline oxides' values were calculated beforehand in the DFT code, with the same PAW files. A threshold shift is the vacuum step of a blank, which is the same stack with a layer of HfO₂, less this stack's.", "check_against_measurements": "This method missed its check: for six elements, differences between mean shifts were 0.32 V off, where 0.25 was allowed and predicting no change gives 0.44. That supports a large change's direction, and not its size. The other quantities are unchecked. No measured shift was compared for In. Measured with Sc alone, in other stacks: −0.05 V for a whole film of its oxide, with fixed charge taken out (Adachi et al., ECS Transactions 11(4), 157, 2007).", "limits": "There is no silicon channel, gate metal or fixed charge, and the layer was put at the interface by hand. The potentials have no explicit long-range electrostatics. PET-MAD's energies favour large dipoles more than r²SCAN's do, so it probably exaggerates differences between layers. The slab's free faces can set its gap. The melt's height is fixed by an assumed volume for each oxide, which the added thickness mostly repeats.", "note": "This is one small glass. Its step scatters from glass to glass by 0.6 to 1.2 V, depending on the layer, so only the mean of many is a prediction. A state's shares are as the DFT code divides it among the atoms, and another division would give other shares.", "zero_of_the_shifts": "The blank only adds HfO₂ to HfO₂, which should shift nothing, yet its vacuum step lies 0.26 ± 0.05 V from that of the stack with no layer, for an unknown cause. So the zero of these shifts is unsure by about that much, and those from the blank were mostly more negative than the measured ones. This layer's mean shift is negative from the blank and positive from the stack with no layer, so the calculation doesn't show which way it moves a threshold.", "threshold_shift_of_all_cells_V": {"mean": -0.006, "standard_error": 0.071, "cells": 124, "mean_from_the_stack_with_no_layer": 0.261}, "r2SCAN": {"vacuum_step_hafnia_less_silica_eV": -1.764, "slab_gap_eV": 3.857, "highest_filled_state_shares": {"Si": 0.02, "O": 0.95, "Hf": 0.0, "Sc": 0.03, "In": 0.0}, "lowest_empty_state_shares": {"Si": 0.0, "O": 0.46, "Hf": 0.53, "Sc": 0.01, "In": 0.0}, "threshold_shift_V": 0.224, "largest_force_left_eV_per_angstrom": 0.37, "dopants": {"In": {"effective_coordination_number": 5.19, "oxygen_bond_angstrom": 2.147, "share_of_its_oxygens_on_Si": 0.67, "share_of_its_oxygens_on_Hf": 0.33}, "Sc": {"effective_coordination_number": 5.03, "oxygen_bond_angstrom": 2.092, "share_of_its_oxygens_on_Si": 0.58, "share_of_its_oxygens_on_Hf": 0.58}}, "Si_O_Si_bridges": 39, "oxygens_on_one_Si": 18, "O_O_bonds": 0}, "structure_from_the_learned_potentials": {"cell_angstrom": [10.5, 10.5, 29.0], "elements": "Si O Si O O O O Si Si Si O Si Si O O O O O Si O O O Si Si O O Si O O Si Si O Si O O O O O Si O O Si O O O O O Si Si O O O O Si Si O O O O O O Si Si O O O O Si O Si O O O Hf Hf O Hf Hf O Hf Hf O O O O O O O O O Hf Hf Hf O O O O O O O Hf Hf Hf Hf O O O O Hf O O O Hf O O Hf O O O O O Hf O O O O O Hf O O O O Hf O Hf Hf Hf Hf O O O O O Hf O O O Sc O In Sc Sc Sc O O Sc O O Sc In O O O O", "tags": "11111001000011011001110101010110000100111000010100101100000111001011101122211121121121111122211112121112121211111212221211212212111211111211122111111111111111111111", "positions_angstrom": [[6.486, 6.905, 9.781], [8.32, 9.573, 12.142], [2.05, 4.034, 10.777], [3.687, 0.707, 12.31], [7.314, 0.315, 10.009], [4.228, 0.771, 6.097], [3.615, 0.023, 8.451], [10.129, 6.435, 10.213], [8.544, 1.323, 6.213], [1.654, 8.799, 6.717], [7.317, 7.693, 6.194], [6.32, 3.353, 6.249], [7.914, 4.556, 10.947], [7.401, 3.367, 9.968], [10.498, 6.438, 8.638], [6.8, 5.738, 10.872], [9.45, 4.94, 10.541], [3.289, 8.769, 6.548], [4.272, 9.977, 7.066], [6.635, 8.397, 10.267], [0.516, 9.836, 12.208], [1.746, 7.012, 14.131], [1.027, 1.058, 5.928], [5.958, 2.979, 9.322], [3.034, 5.487, 8.114], [5.238, 1.889, 10.28], [7.544, 6.204, 6.837], [8.973, 7.47, 10.588], [8.376, 9.32, 8.077], [4.297, 2.049, 11.611], [1.02, 6.004, 15.26], [3.107, 3.1, 7.223], [0.102, 6.146, 7.058], [7.594, 2.522, 5.664], [7.888, 10.376, 5.797], [0.006, 1.788, 12.025], [9.104, 5.886, 6.53], [1.35, 9.315, 8.259], [4.375, 9.81, 12.815], [9.856, 0.148, 9.894], [0.775, 6.899, 11.29], [2.081, 4.222, 7.758], [1.308, 1.248, 7.534], [0.946, 4.78, 6.751], [2.177, 1.953, 5.15], [2.97, 2.783, 11.069], [8.712, 1.345, 7.857], [7.054, 9.671, 11.172], [7.343, 9.203, 6.797], [6.665, 4.953, 6.256], [4.942, 3.007, 12.745], [1.139, 9.95, 5.67], [5.806, 9.988, 12.111], [4.032, 5.534, 9.356], [8.544, 0.18, 8.981], [5.803, 9.532, 7.189], [6.145, 2.661, 7.727], [0.892, 7.412, 6.409], [7.179, 6.339, 8.415], [7.962, 4.191, 12.537], [1.455, 3.836, 9.254], [0.396, 0.525, 11.064], [2.012, 0.276, 8.645], [4.918, 3.121, 5.412], [3.037, 5.396, 10.655], [10.025, 1.533, 5.568], [1.748, 0.674, 10.171], [7.416, 7.182, 14.457], [4.997, 4.27, 9.338], [3.613, 2.255, 5.923], [4.868, 6.877, 9.476], [8.975, 7.583, 14.142], [2.058, 9.645, 22.001], [9.064, 7.973, 23.131], [0.325, 5.537, 21.523], [0.314, 6.45, 19.633], [9.052, 2.655, 20.924], [8.886, 1.972, 16.312], [9.073, 4.547, 22.029], [3.891, 6.006, 17.234], [5.558, 7.974, 19.45], [7.314, 6.728, 23.259], [9.372, 2.406, 14.475], [7.34, 1.06, 20.741], [5.562, 1.581, 22.706], [7.106, 1.157, 16.832], [5.657, 9.77, 18.049], [3.966, 1.825, 17.026], [3.759, 9.02, 19.62], [5.651, 1.756, 19.001], [3.805, 0.246, 22.538], [7.306, 0.245, 22.55], [5.561, 7.982, 23.125], [2.466, 7.458, 17.573], [3.793, 3.632, 20.476], [0.269, 1.518, 16.976], [2.054, 1.017, 18.635], [3.816, 9.168, 23.841], [0.454, 9.043, 19.411], [9.064, 1.577, 22.722], [0.106, 0.479, 18.782], [2.184, 1.165, 16.253], [4.004, 0.468, 18.678], [3.824, 5.54, 21.522], [3.775, 6.294, 19.469], [2.063, 1.581, 22.704], [7.35, 6.222, 19.54], [2.053, 7.074, 21.325], [7.25, 5.557, 17.428], [3.766, 1.133, 20.703], [10.452, 4.992, 14.732], [2.331, 5.283, 16.033], [2.074, 2.681, 20.999], [5.575, 4.554, 22.018], [7.86, 3.688, 17.01], [0.303, 0.243, 22.548], [5.555, 7.073, 21.319], [3.814, 6.726, 23.262], [3.312, 9.852, 16.85], [0.31, 9.163, 23.85], [7.207, 5.85, 15.408], [7.336, 0.345, 18.762], [7.304, 9.166, 23.85], [9.033, 9.735, 18.016], [2.074, 4.551, 22.02], [0.315, 6.722, 23.268], [7.32, 3.615, 20.504], [7.329, 5.538, 21.521], [0.339, 3.619, 20.465], [1.251, 4.372, 12.128], [3.966, 5.417, 13.285], [5.563, 9.646, 21.989], [5.265, 9.009, 16.111], [9.19, 10.48, 15.39], [2.253, 8.39, 15.685], [9.106, 7.789, 19.306], [5.565, 2.65, 20.912], [2.06, 7.977, 23.13], [5.639, 7.216, 17.594], [8.666, 7.091, 17.504], [0.332, 1.133, 20.723], [9.067, 7.07, 21.323], [9.058, 9.641, 22.004], [2.033, 7.785, 19.45], [0.466, 7.384, 16.098], [4.584, 9.856, 14.454], [3.539, 8.49, 12.442], [5.729, 2.822, 16.892], [2.116, 2.312, 14.717], [10.416, 0.621, 13.84], [2.7, 6.725, 12.353], [9.714, 8.214, 12.253], [9.178, 8.624, 16.041], [7.343, 8.92, 19.747], [1.397, 10.105, 15.12], [3.483, 3.682, 14.157], [7.089, 8.466, 15.483], [8.975, 1.724, 18.938], [5.956, 4.914, 13.521], [10.0, 3.808, 13.069], [5.376, 4.662, 17.73], [6.443, 6.869, 13.257], [4.109, 7.433, 15.67], [5.166, 3.811, 15.2]]}, "structure_after_r2SCAN": {"cell_angstrom": [10.5, 10.5, 29.0], "elements": "Si O Si O O O O Si Si Si O Si Si O O O O O Si O O O Si Si O O Si O O Si Si O Si O O O O O Si O O Si O O O O O Si Si O O O O Si Si O O O O O O Si Si O O O O Si O Si O O O Hf Hf O Hf Hf O Hf Hf O O O O O O O O O Hf Hf Hf O O O O O O O Hf Hf Hf Hf O O O O Hf O O O Hf O O Hf O O O O O Hf O O O O O Hf O O O O Hf O Hf Hf Hf Hf O O O O O Hf O O O Sc O In Sc Sc Sc O O Sc O O Sc In O O O O", "tags": "11111001000011011001110101010110000100111000010100101100000111001011101122211121121121111122211112121112121211111212221211212212111211111211122111111111111111111111", "positions_angstrom": [[6.501, 6.918, 9.792], [8.451, 9.612, 12.236], [2.046, 4.061, 10.764], [3.78, 0.769, 12.252], [7.385, 0.303, 10.096], [4.228, 0.771, 6.097], [3.615, 0.023, 8.451], [10.105, 6.406, 10.18], [8.544, 1.323, 6.213], [1.654, 8.799, 6.717], [7.317, 7.693, 6.194], [6.32, 3.353, 6.249], [7.917, 4.535, 10.922], [7.443, 3.39, 9.88], [10.498, 6.438, 8.638], [6.813, 5.721, 10.841], [9.452, 4.928, 10.521], [3.289, 8.769, 6.548], [4.272, 9.977, 7.066], [6.686, 8.389, 10.366], [0.548, 9.764, 12.067], [1.431, 7.068, 13.798], [1.027, 1.058, 5.928], [5.978, 3.019, 9.304], [3.034, 5.487, 8.114], [5.304, 1.955, 10.324], [7.544, 6.204, 6.837], [8.992, 7.461, 10.631], [8.376, 9.32, 8.077], [4.359, 2.141, 11.638], [0.781, 5.991, 14.921], [3.107, 3.1, 7.223], [0.102, 6.146, 7.058], [7.594, 2.522, 5.664], [7.888, 10.376, 5.797], [-0.158, 1.701, 11.911], [9.104, 5.886, 6.53], [1.35, 9.315, 8.259], [4.415, 9.881, 12.785], [9.912, 0.074, 9.794], [0.802, 6.861, 11.184], [2.081, 4.222, 7.758], [1.308, 1.248, 7.534], [0.946, 4.78, 6.751], [2.177, 1.953, 5.15], [3.035, 2.881, 11.118], [8.712, 1.345, 7.857], [7.142, 9.66, 11.261], [7.343, 9.203, 6.797], [6.665, 4.953, 6.256], [4.924, 3.096, 12.829], [1.139, 9.95, 5.67], [5.936, 9.993, 12.256], [4.04, 5.561, 9.342], [8.544, 0.18, 8.981], [5.803, 9.532, 7.189], [6.145, 2.661, 7.727], [0.892, 7.412, 6.409], [7.179, 6.339, 8.415], [7.923, 4.114, 12.479], [1.458, 3.816, 9.252], [0.41, 0.485, 10.985], [2.012, 0.276, 8.645], [4.918, 3.121, 5.412], [2.997, 5.432, 10.6], [10.025, 1.533, 5.568], [1.779, 0.742, 10.158], [7.323, 7.102, 14.281], [5.004, 4.3, 9.332], [3.613, 2.255, 5.923], [4.877, 6.906, 9.497], [8.885, 7.489, 14.021], [1.92, 9.415, 21.738], [8.926, 7.743, 22.868], [0.186, 5.307, 21.26], [0.162, 6.218, 19.357], [8.913, 2.43, 20.676], [8.733, 1.804, 16.239], [8.935, 4.317, 21.765], [3.894, 5.709, 16.628], [5.236, 7.745, 19.191], [7.176, 6.498, 22.996], [9.21, 2.234, 14.381], [7.202, 0.833, 20.457], [5.424, 1.351, 22.442], [6.911, 0.994, 16.628], [5.412, 9.611, 17.83], [3.724, 1.664, 16.751], [3.512, 8.833, 19.334], [5.458, 1.607, 18.707], [3.667, 0.016, 22.275], [7.168, 0.015, 22.286], [5.423, 7.752, 22.861], [2.455, 7.078, 17.244], [3.651, 3.397, 20.215], [0.27, 1.326, 16.752], [1.897, 1.173, 18.816], [3.678, 8.938, 23.578], [0.435, 8.834, 18.988], [8.926, 1.347, 22.458], [0.041, 0.299, 18.542], [2.006, 1.042, 15.737], [3.742, 0.351, 18.43], [3.686, 5.31, 21.258], [3.705, 6.132, 19.304], [1.925, 1.351, 22.44], [7.322, 5.96, 19.276], [1.915, 6.844, 21.061], [7.124, 5.388, 17.244], [3.762, 0.886, 20.476], [10.136, 5.002, 14.517], [2.139, 5.185, 15.455], [1.941, 2.404, 20.661], [5.436, 4.324, 21.755], [7.674, 3.526, 16.764], [0.165, 0.013, 22.285], [5.417, 6.843, 21.056], [3.676, 6.496, 22.999], [2.912, 9.732, 16.746], [0.172, 8.933, 23.586], [7.02, 5.746, 15.182], [7.155, 0.1, 18.528], [7.166, 8.936, 23.586], [8.867, 9.526, 17.878], [1.935, 4.321, 21.756], [0.176, 6.492, 23.005], [7.181, 3.38, 20.248], [7.191, 5.308, 21.258], [0.189, 3.37, 20.206], [1.247, 4.309, 12.142], [3.887, 5.544, 13.063], [5.425, 9.416, 21.726], [5.177, 8.869, 15.928], [8.971, 10.34, 15.343], [2.11, 8.303, 15.486], [8.933, 7.595, 19.077], [5.415, 2.434, 20.673], [1.922, 7.747, 22.866], [5.48, 7.021, 17.293], [8.548, 6.918, 17.263], [0.016, 0.858, 20.479], [8.929, 6.84, 21.06], [8.92, 9.411, 21.74], [1.904, 7.431, 19.104], [0.348, 7.296, 15.919], [4.451, 9.958, 14.437], [3.571, 8.6, 12.342], [5.513, 2.664, 16.81], [1.947, 2.327, 14.349], [9.781, 0.342, 13.528], [2.699, 6.871, 12.176], [9.884, 8.082, 12.249], [9.067, 8.475, 15.932], [7.102, 8.655, 19.456], [1.184, 9.955, 14.778], [3.1, 3.907, 13.93], [6.976, 8.364, 15.321], [8.842, 1.515, 18.571], [5.781, 4.971, 13.434], [9.945, 3.608, 13.001], [5.296, 4.491, 17.627], [6.332, 6.899, 13.081], [3.979, 7.398, 15.289], [4.627, 4.201, 15.266]]}, "run_times": ["melt and quench of 2 cells with the learned potential PET-MAD, 64 runs (164 atoms): 2,433 to 5,319 s each on 4 vCPUs (AMD EPYC, Intel Xeon).", "r²SCAN relaxation, 126 runs (164 atoms): 102 to 1,076 s each on 16 vCPUs (AMD EPYC, Intel Xeon).", "HSE06 single point, 4 runs (164 atoms): 652 to 1,494 s each on 16 vCPUs (AMD EPYC, Intel Xeon)."]}